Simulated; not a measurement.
{"formula": "CaZr2F11", "space_group": "Ibam", "property": "band gap", "method": {"name": "HSE06, without phonons or spin–orbit coupling", "program": "dft", "known_error": "In our tests HSE06 and r²SCAN disagreed on which magnets are half-metals, as on Co₂MnSi and Co₂FeSi, and we have no test of one spin's gap against measurement."}, "notes": ["HSE06 exaggerates a metal's splitting of the spins, and can make a half-metal of one that really has no such gap, or no moments.", "The calculation keeps the crystal's symmetry, so it could miss a gap that needs orbitals or charges to order, or atoms to pair.", "The remaining notes are on the crystal's structure and ground state.", "r²SCAN can give a metal moments that are too large, or that the real one lacks, and can choose the wrong order."], "caution": "The crystal's structure or ground state is in some doubt; see the notes after the results.", "values": {"band_gap_eV": 0.0, "gap_of_one_spin_eV": 8.46, "sizes_of_the_largest_moments_within_atomic_spheres_μB": {"F": 0.13}}, "structure": {"cell": {"a": 7.83, "b": 10.101, "c": 10.684}, "sites": [["Ca", "4a", 0, 0, 0.25], ["Zr", "8j", 0.137, 0.3197, 0], ["F", "4d", 0.5, 0, 0], ["F", "8j", 0.1268, 0.7172, 0], ["F", "16k", 0.1036, 0.182, 0.1365], ["F", "16k", 0.2347, 0.0788, 0.3676]], "relaxed_in": "r²SCAN", "starting_structure": "a calculated one from the Alexandria database"}, "ground_state": {"method": "r²SCAN", "program": "dft", "energy_above_hull_meV_per_atom": 98, "band_gap_eV": 0.0, "magnetic_order": "ferromagnetic", "kind_of_order_is_decided_in_this_method": false}, "notes_on_the_results": {"notes": ["It is a half-metal in HSE06: the majority spin has a gap of 8.46 eV, with the Fermi level about 0.6 eV above the gap's lower edge.", "In r²SCAN it is a half-metal too.", "The remaining notes are on the crystal's structure and ground state.", "The magnetic order is undecided, since a rougher run with opposed spins, which are slight within the atomic spheres, ended near or below parallel spins and wasn't followed up.", "The ground state's Fermi level lies about 0.1 eV below a gap of about 6.6 eV, with 2 holes between them for every 28 atoms. The crystal's carriers and moments are those of holes in its anions' p bands. A functional without exact exchange spreads such holes too far, and so can a hybrid on the same symmetric structure. A real crystal would probably trap them, on single anions or in bonds between two, and not be a magnetic metal."]}, "run_times": {"this_property": ["HSE06 single point with band energies (28 atoms, 45 k-points, bands at 16 k-points, spin-polarised): 2.8 min on 16 vCPUs (AMD EPYC)."]}}